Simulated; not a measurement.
{"formula": "Cu3VO6", "space_group": "Cmc2_1", "property": "refractive index and optical absorption", "method": {"name": "r²SCAN by independent particles, moved to HSE06's gap, without excitons, local fields, phonons or spin–orbit coupling", "program": "dft", "known_error": "We have no test on magnets, and in our tests on 54 other crystals with direct gaps over 1.2 eV, it missed the refractive index measured below the gap by 3% on average."}, "notes": ["The onsets share the error of HSE06's gap. In our tests on nine magnetic oxides of copper, HSE06's gap was always wider than the measured one, by 1.4 eV on average.", "The remaining notes are on the crystal's structure and ground state.", "r²SCAN can choose the wrong magnetic order, or give one to a crystal that really has none."], "caution": "Some of these results are doubtful; see the notes after them.", "structure": {"cell": {"a": 7.934, "b": 11.853, "c": 5.303}, "sites": [["Cu", "4a", 0, 0.0074, 0], ["Cu", "8b", 0.181, 0.3916, 0.13], ["V", "4a", 0, 0.3018, 0.5988], ["O", "4a", 0, 0.3374, 0.9235], ["O", "4a", 0, 0.4192, 0.3877], ["O", "8b", 0.1581, 0.0036, 0.7493], ["O", "8b", 0.1693, 0.2247, 0.5321]], "relaxed_in": "r²SCAN", "starting_structure": "a calculated one from the Alexandria database"}, "values": {"refractive_index_at_long_wavelengths": 2.4, "electronic_permittivity": 5.76, "refractive_index_at_589_nm": 2.73, "refractive_index_at_589_nm_by_polarisation": {"along a": 2.97, "along b": 2.31, "along c": 2.86}, "birefringence_at_long_wavelengths": 0.48, "birefringence_at_589_nm": 0.653, "abbe_number": null, "onset_of_direct_absorption_at_1_per_μm_eV": 2.46, "onset_above_band_gap_eV": 0.25, "onset_of_direct_absorption_at_10_per_μm_eV": 2.59, "direct_absorption_at_589_nm_per_μm": 0, "efficiency_of_an_ideal_solar_cell_0.5_μm_thick_by_direct_absorption_percent": 11.6}, "ground_state": {"method": "r²SCAN", "program": "dft", "energy_above_hull_meV_per_atom": 64, "magnetic_order": "antiferromagnetic"}, "notes_on_the_results": {"notes": ["Every transition is moved up by 1.54 eV, which makes the least direct gap 2.45 eV, as in HSE06. The band gap in HSE06 is 2.20 eV, and without phonons nothing is absorbed between the two.", "The transition across r²SCAN's least direct gap is weak: its Kane energy 2|p|²/m is 0.01 eV, as a mean over polarisations (0.00 along a, 0.00 along b and 0.04 along c). No transition at that point up to 3.0 eV higher has a mean Kane energy of 1 eV.", "The polarisations' onsets lie close together: their spread, from where one reaches 1 per μm to where all do, is 0.06 eV.", "Up to 9 eV, the mean ε₂, smoothed, has peaks of 7.7 at 3.3 eV, 4.1 at 5.1 eV and 5.4 at 6.8 eV.", "The mean index rises by 0.6560 from 656 to 486 nm, for an Abbe number of 2.6, which doesn't count, since the crystal absorbs at or near those wavelengths.", "Sunlight (AM1.5G) offers 10.6 mA/cm² above the band gap of 2.20 eV, of which a film 500 nm thick on a mirror, with no reflection at its front, absorbs 6.7 by direct transitions. With only the radiative loss of a perfect absorber with that gap, a film's efficiency would be 11.6%. That is as uncertain as the absorption near the edge.", "The shift exceeds the gap that it corrects, so the strength of the absorption near the edge is uncertain. Where that absorption is strong, the index is uncertain too, even at long wavelengths. In a magnet one shift for all transitions is crude, and those within an ion's own shell, which colour many such crystals, are missing.", "The remaining notes are on the crystal's structure and ground state.", "Without a U, the gap in r²SCAN of a compound with moments on an open d shell can be several times too narrow."]}, "run_times": {"this_property": ["HSE06 single point with band energies (40 atoms, 16 k-points, bands at 8 k-points, spin-polarised): 3.9 min on 32 vCPUs (AMD EPYC).", "r²SCAN single point with independent-particle optics, 2 runs (40 atoms, 96 k-points, spin-polarised): 3.0 min (1 k-point for the optics, 70 empty bands) and 59 min (131 empty bands) on 16 vCPUs (AMD EPYC).", "Together these used 19 vCPU-hours."]}}